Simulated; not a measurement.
{"formula": "Y8IrGe3Te4", "space_group": "R-3m", "property": "optical response and colour of a metal", "method": {"name": "r²SCAN+rVV10", "program": "dft", "known_error": "In our tests on 21 metals, its reflectance near 633 nm missed the measured one by 4 percentage points in the median, but by 19 to 28 in copper, TiN and AuAl₂, and in an earlier test by 38 in VN."}, "notes": ["The spectrum is that of independent particles, without local fields or spin–orbit coupling. The free electrons' damping isn't calculated, but taken as 0.1 eV. The transitions between bands are smeared by 0.1 eV, and their lifetimes, which would smooth peaks and dips, are left out.", "A reflectance is a flat surface's at normal incidence, and the colour is that of its mirror reflection in daylight. They and ε are means over polarisations. The film is free-standing and has that mean ε, and the sunlight is AM1.5G. The sphere is far smaller than the wavelength, and a value for a range is a mean over photon energy. The dip is the lowest clear local minimum from 390 to 750 nm, and its place is only rough.", "The lowest plasmon is taken as the first energy at which ε₁ rises through zero with an ε₂ under 2, or under 5 if that zero is sharp. The strongest peak of energy loss can lie far higher. Over 8 eV ε₁ often grazes zero, so the plasmon can be many eV wide, and another zero could have counted. Its energy hasn't been tested against measurement."], "structure": {"cell": {"a": 8.397, "c": 21.337}, "sites": [["Y", "6c", 0, 0, 0.26], ["Y", "18h", 0.1639, 0.8361, 0.0716], ["Ir", "3a", 0, 0, 0], ["Ge", "9e", 0.5, 0, 0], ["Te", "3b", 0, 0, 0.5], ["Te", "9d", 0.5, 0, 0.5]], "relaxed_in": "r²SCAN+rVV10", "starting_structure": "a calculated one from the Alexandria database"}, "values": {"unscreened_plasma_energy_of_free_electrons_eV": 1.65, "polarisation_of_plasmon_and_onset": "none, as they are those of the mean ε", "lowest_plasmon_eV": 14.92, "interband_onset_eV": null, "reflectance_percent": {"450 nm": 38, "550 nm": 33, "633 nm": 38, "650 nm": 38}, "permittivity_at_633_nm": {"ε1": 6.7, "ε2": 10}, "dip_in_reflectance": {"wavelength_nm": 540, "reflectance_percent": 33}, "interband_ε2": {"0.5 eV": 19, "0.75 eV": 13, "1 eV": 11, "1.25 eV": 15, "1.5 eV": 13, "2 eV": 9.8, "3 eV": 12, "5 eV": 10}, "colour_CIELAB": {"L*": 66, "a*": 5, "b*": -4, "C*": 7}, "sunlight_absorbed_by_an_opaque_piece_percent": 60, "daylight_through_a_10_nm_film_percent": 42, "width_of_hyperbolic_range_eV": 0.0, "absorption_of_a_small_sphere_in_water_um2_per_um3": {"400 to 700 nm": 12, "700 to 1350 nm": 5.6}, "mean_interband_ε2_from_800_to_2500_nm": 14}, "ground_state": {"method": "r²SCAN+rVV10", "program": "dft", "energy_above_hull_meV_per_atom": 50, "magnetic_order": "none"}, "notes_on_the_results": {"notes": ["The free electrons' plasma energy is 1.65 eV (1.7 across c and 1.6 along c). The mean ε₁ first rises through zero at 0.27 eV, but with an ε₂ of 37 that is too damped to count as a plasmon. The lowest zero that is sharp, or has little loss, is the plasmon at 14.92 eV.", "Up to 8 eV, the mean ε₂ of the transitions between bands has local peaks of 15 at 1.3 eV and 12 at 2.9 eV. It is already over 1 at 0.3 eV, the lowest energy that is looked at, so no onset is given. A clear window, in which it stays under 1 just above the plasmon, is looked for only where the plasmon lies under 5 eV.", "At 633 nm, depending on the polarisation, it reflects 39% across c and 35% along c, a contrast of 4 points.", "Between 0.5 and 5 eV, a small sphere of it in water absorbs with its most prominent peak at 2.19 eV, where its cross-section for each volume is 12 μm² per μm³ and ε is 3.9 + 8.3i for the polarisation that absorbs most. By 5 eV that cross-section has risen further, to 46. The sphere's plasmon needs ε₁ near −3.5 and a small ε₂.", "From 0.3 eV, the lowest energy that is looked at, to 0.54 eV, ε₁ is negative for one polarisation and positive for another, and that is the widest of several such stretches. But to count as hyperbolic it has to be larger in size than ε₂ in both, and no such range is 0.05 eV wide. Within that stretch it comes nearest at 0.40 eV, where ε is 11 + 27i across c and −8.2 + 24i along c."]}, "run_times": {"this_property": ["r²SCAN+rVV10 single point with independent-particle optics (16 atoms, 162 k-points, 81-point k-mesh for the optics, 270 bands, k·p interpolation between the k-points): 26 s on 16 vCPUs (AMD EPYC)."]}}